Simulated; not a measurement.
{"formula": "MnFe2F6", "space_group": "P4_2/mnm", "property": "lattice thermal conductivity", "of": {"temperature_K": 600}, "method": {"name": "the phonons' Boltzmann equation with three-phonon, four-phonon and isotope scattering but none by spins, and wave-like tunnelling between branches, on forces from r²SCAN+U", "program": "The DFT code, phono3py 4.13 and FourPhonon 1.3, with our own scripts for the force constants", "known_error": "In our tests near 300 K, some in PBEsol, crystals that were too anharmonic for this method or had imaginary modes came out at 0.3 to 4 times the measured value."}, "notes": ["The crystal is taken as perfectly ordered, and any mixing of its elements on one kind of site, as in a solid solution, would usually lower the conductivity, and greatly if their masses differ widely.", "The forces are those of the antiferromagnetic state that was calculated, at 0 K. Heat that the spins carry is left out, and so is their scattering of phonons. That scattering would lower the lattice's part, above all where the spins are disordered. In our test at 300 K, MnF₂, MnO and MnTe, and NiO and Fe₂O₃ with a U, came out at 0.7 to 1.4 times their measured conductivities, but Cr₂O₃ at 3.4 times.", "An element's sites are numbered in the order in which the structure lists them.", "Wavevectors q are in the reciprocal axes of the conventional cell.", "The remaining notes are on the crystal's structure and ground state.", "In our tests on five chlorides and bromides, the gap in r²SCAN with a U was up to 1.5 eV too narrow. We have tested no fluoride, whose gap may be several eV too narrow.", "r²SCAN+U can choose the wrong magnetic order, or give one to a crystal that really has none."], "caution": "Some of these results are doubtful; see the notes after them.", "values": {"conductivity_W_per_m_K": null}, "structure": {"cell": {"a": 4.768, "c": 9.95}, "sites": [["Mn", "2a", 0, 0, 0], ["Fe", "4e", 0, 0, 0.3334], ["F", "4f", 0.3071, 0.3071, 0], ["F", "8j", 0.2986, 0.2986, 0.3322]], "relaxed_in": "r²SCAN+U (U = 1.7 eV on Mn and 2.5 eV on Fe)", "starting_structure": "a calculated one from the Alexandria database"}, "ground_state": {"method": "r²SCAN+U", "program": "dft", "energy_above_hull_meV_per_atom": 2, "magnetic_order": "antiferromagnetic"}, "notes_on_the_results": {"notes": ["The conductivity isn't settled, since in displacements as large as thermal motion's at 600 K the cubic forces are 33.5% of the harmonic ones, and we trust force constants of the lattice at rest only up to 30%. Its phonons' widths are on average 7.6% of their frequencies. The fitted force constants give no imaginary phonon.", "The solution itself came to 3.34 W/(m K), as a mean over directions. That and the figures below may be far off, and count as no values. In our tests, crystals that were too anharmonic mostly came out at 0.4 to 0.9 times their measured conductivities, but CuI at 4 times. The force constants were fitted to the forces in 66 randomly displaced supercells, with Born charges found by perturbation theory with PBEsol+U, on the crystal as relaxed in that, with a U of 3.5 eV on Fe and 3.9 eV on Mn.", "By direction, the solution came to 2.99 W/(m K) in the plane of a and b, and 4.05 along c.", "The heat capacity is 3.18 MJ/(m³ K). In displacements as large as classical thermal motion's, the cubic forces are 34% of the harmonic ones. The strongest bonds set that figure, which says little of a loosely held atom. Over all the modes, most of which carry little heat, the phonons' widths are on average 7.6% of their frequencies. Four-phonon collisions make 24% of the scattering of those that carry the heat.", "Half of the heat is carried by phonons below 72 cm⁻¹, and nine tenths below 194, in a spectrum that reaches 518. Half is carried by free paths of over 6.7 nm, in modes that hold 1.8% of the heat capacity. Half is carried by phonons that are faster than 2.7 km/s, and half by those that live longer than 2.0 ps. These medians follow whichever modes still carry the heat, so more scattering can raise them.", "By frequency, in steps of 50 cm⁻¹ from zero, the shares of the heat are 32, 35, 13, 11, 4 and 2%, with 3% above 300. By branch, counted from the lowest at each wavevector, the first 6 carry 26, 17, 14, 4, 3 and 3%, and the other 48 together 33%.", "These are the 8 modes with the largest shares of the heat on this mesh of 405 wavevectors, each with its number of equivalent wavevectors, its frequency, speed and lifetime, and their joint share: branch 1 at q = (1/9, 0, 1/5), ×8, 27 cm⁻¹, 2.6 km/s, 26 ps, 3.9%; branch 3 at q = (1/9, 0, 1/5), ×8, 60 cm⁻¹, 5.9 km/s, 4.7 ps, 3.6%; branch 3 at q = (1/9, 0, 0), ×4, 41 cm⁻¹, 5.2 km/s, 9.2 ps, 3.4%; branch 3 at q = (0, 0, 1/5), ×2, 43 cm⁻¹, 6.4 km/s, 13 ps, 3.0%; branch 2 at q = (1/9, 0, 1/5), ×8, 38 cm⁻¹, 3.8 km/s, 6.6 ps, 2.1%; branch 1 at q = (1/9, 0, 0), ×4, 21 cm⁻¹, 2.7 km/s, 20 ps, 2.0%; branch 2 at q = (1/9, 0, 0), ×4, 34 cm⁻¹, 4.2 km/s, 8.2 ps, 2.0%; branch 1 at q = (2/9, 1/9, 0), ×8, 45 cm⁻¹, 5.0 km/s, 4.5 ps, 1.9%. The modes nearest Γ also stand for the longer waves that the mesh misses, so their shares, and those of the lowest frequencies, depend on the mesh. The four-phonon rates are sampled at random, so the lifetime and share of a mode that is scattered mostly that way can be far off.", "It would be 27% higher without four-phonon scattering, the same with one isotope of each element, and the same by relaxation times. Tunnelling between modes gives 23% of it, or 0.77 W/(m K), which is left out of the shares of the heat above. Our own correction for the longest sound waves, which phono3py's mesh samples poorly, gives 8% of the conductivity. In grains of 100 nm, whose walls scatter every phonon, it is 2.98 W/(m K), or 89% as much. That includes 0.77 W/(m K) of tunnelling, which was calculated again with the walls' scattering added to the modes' widths. Of the heat in those grains, tunnelling aside, half is carried below 81 cm⁻¹ and nine tenths below 205, and the lowest three branches carry 51%. With tunnelling, the conductivity within such a grain is 2.67 W/(m K) along a, 2.67 along b and 3.59 along c. Tunnelling isn't calculated again for the mean values without four-phonon scattering and with one isotope of each element, but is held at 0.77 W/(m K).", "By the fitted force constants, the lowest optical mode at Γ is 57 cm⁻¹, moving the atoms mostly perpendicular to c, with 100% of its kinetic energy on F (63% on F2 and 37% on F1); and the lowest mode of the waves that double the cell, at Z, is 47 cm⁻¹, moving the atoms mostly perpendicular to c, with 39% of its kinetic energy on Fe, 36% on F (25% on F2 and 11% on F1) and 24% on Mn. A mode can be low because its atoms are heavy, so these shares needn't show which atom is held most loosely.", "At 600 K its phonons are strongly damped. Heat then also shifts their frequencies, which is left out, and can change the value by a third or more.", "A separate calculation of its harmonic spectrum, by frozen waves, found no imaginary mode at its own wavevectors."]}, "run_times": {"this_property": ["Drawing of randomly displaced supercells: 2 s on 4 vCPUs (AMD EPYC).", "r²SCAN+U single point, 70 runs (spin-polarised): from 26 s (54 atoms, 6 k-points) to 2.3 min (90 atoms, 2×2×2 k-mesh) on 16 vCPUs, summing to 79 min.", "PBEsol+U single point, 5 runs (18 atoms, spin-polarised): from 11 s (32 k-points, light settings) to 29 s (192 k-points) on 4 vCPUs (AMD EPYC), summing to 79 s.", "PBEsol+U search for the lowest filling of the orbitals, 2 runs (18 atoms, 18 k-points, spin-polarised, light settings): 11 to 33 s each on 4 vCPUs (AMD EPYC).", "PBEsol+U relaxation (18 atoms, 75 k-points, spin-polarised, 5 steps): 11 s on 16 vCPUs (AMD EPYC).", "PBEsol+U single point with band energies, 2 runs (18 atoms, 192 k-points, spin-polarised): 13 s (bands at 22 k-points) and 14 s (bands at 67 k-points) on 16 vCPUs (AMD EPYC).", "PBEsol+U DFPT permittivity and Born charges with their ground state (18 atoms, 64 k-points, 64-point k-mesh for the field's response in a reduced basis, spin-polarised): 2.9 min on 16 vCPUs (AMD EPYC).", "phono3py and FourPhonon, phonon Boltzmann transport with three-phonon scattering and randomly sampled four-phonon processes, after a fit of force constants to given forces (18 atoms, 405 three-phonon q-points): 3.3 min on 16 vCPUs (AMD EPYC).", "Together these used 23 vCPU-hours."]}}